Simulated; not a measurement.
{"formula": "Nb2Po4OCl10", "space_group": "P-1", "property": "relaxed structure and formation energy", "method": {"name": "r²SCAN+rVV10", "program": "our DFT code", "known_error": "On layered crystals in our tests, it missed measured formation enthalpies by 0.08 eV per atom and volumes by 1.9% on average."}, "notes": ["The values with spin–orbit coupling rest on a further run, with no atom moved. All the others leave it out. In our tests on six compounds, our DFT code and VASP differed by 0.01 eV per atom on average in the coupling's effect on the formation energy.", "The hull is built from a list of measured and predicted phases of these elements, in the same method. Most of those were relaxed by a learned potential and then loosely by DFT, which in a few left the potential's cell as it was.", "In our tests the cohesive energies of 22 transition metals missed by 0.4 eV per atom on average, and a compound carries its elements' errors in proportion.", "Without spin–orbit coupling, which lowers free atoms of Tl, Pb, Bi and Po, the cohesive energy is too high.", "The density takes Po's mass number as 209.", "A label such as Po1 counts that element's sites, in the structure's order.", "Our list of phases has no other structure of this formula, so none was compared.", "Nearly all the compounds of Po from which the hull is built are copies of like elements' compounds, so a missing competing phase is likelier than usual.", "Polonium has no stable isotope, so this crystal is radioactive."], "caution": "Some of these results are doubtful; see the notes after them.", "values": {"formation_energy_eV_per_atom": -1.281, "energy_above_hull_meV_per_atom": 4, "cohesive_energy_eV_per_atom": 3.59, "band_gap_eV": 0.74, "gap_is_direct": false, "least_direct_gap_eV": 0.95, "density_g_per_cm3": 4.85, "volume_Å3_per_atom": 28.01, "magnetic_order": "none", "formation_energy_with_spin_orbit_eV_per_atom": -1.295, "band_gap_with_spin_orbit_eV": 0.98, "least_direct_gap_with_spin_orbit_eV": 1.04, "dimensions_of_bonding": 2, "is_polar": false, "nearest_neighbours_Å": {"Nb–O": 1.89, "Nb–Cl": 2.34, "Po–Po": 2.87}, "neighbours": {"Nb": "1 O at 1.89 Å and 5 Cl at 2.34 to 2.44 Å [NbOCl₅ octahedron]", "Po1": "2 Po at 2.87 Å (89° apart)", "Po2": "2 Po at 2.87 Å (91° apart) and 2 Cl at 3.24 and 3.30 Å [1 more Cl at 3.49 Å]", "O": "2 Nb at 1.89 Å (180° apart)", "Cl1 and Cl5": "1 Nb at 2.40 to 2.44 Å and 1 Po at 3.24 to 3.30 Å (Nb–Cl–Po 127 to 135°)", "Cl2, Cl3 and Cl4": "1 Nb at 2.34 to 2.38 Å"}, "shortest_distances_of_other_pairs_Å": {"Nb–Nb": 3.77}, "lowest_mixture_of_other_formulas": [{"formula": "NbCl5", "space_group": "C2/m", "share_of_atoms": 0.353, "formation_energy_eV_per_atom": -1.579, "structure_is_from": "the Materials Project"}, {"formula": "Po2Cl", "space_group": "Pnma", "share_of_atoms": 0.353, "formation_energy_eV_per_atom": -0.412, "structure_is_by_analogy": true}, {"formula": "NbOCl3", "space_group": "P-42_1m", "share_of_atoms": 0.294, "formation_energy_eV_per_atom": -1.979, "structure_is_from": "the Materials Project"}], "energy_above_that_mixture_meV_per_atom": 4}, "structure": {"cell": {"a": 6.414, "b": 8.787, "c": 9.003, "alpha": 80.09, "beta": 85.01, "gamma": 72.45}, "sites": [["Nb", "2i", 0.0063, 0.1435, 0.1321], ["Po", "2i", 0.309, 0.5948, 0.3168], ["Po", "2i", 0.4105, 0.2961, 0.5216], ["O", "1a", 0, 0, 0], ["Cl", "2i", 0.0155, 0.3262, 0.3061], ["Cl", "2i", 0.1237, 0.0179, 0.6619], ["Cl", "2i", 0.144, 0.304, 0.9365], ["Cl", "2i", 0.3554, 0.7045, 0.9225], ["Cl", "2i", 0.3719, 0.9861, 0.1962]], "relaxed_in": "r²SCAN+rVV10", "before_relaxation": {"source": "a guess, made by putting other elements into another crystal's structure, with its cell estimated from like compounds, by learned potentials and a fit to DFT's volumes", "space_group": "P-1", "cell": {"a": 6.759, "b": 8.543, "c": 9.047, "alpha": 81.09, "beta": 88.32, "gamma": 74.43}, "sites": [["Nb", "2i", 0.0105, 0.1447, 0.135], ["Po", "2i", 0.3085, 0.6027, 0.3197], ["Po", "2i", 0.452, 0.2805, 0.4897], ["O", "1a", 0, 0, 0], ["Cl", "2i", 0.0265, 0.3275, 0.317], ["Cl", "2i", 0.1107, 0.0267, 0.67], ["Cl", "2i", 0.1529, 0.3049, 0.9527], ["Cl", "2i", 0.3266, 0.6988, 0.9265], ["Cl", "2i", 0.3581, 0.9842, 0.2117]]}}, "notes_on_the_results": {"notes": ["DFT reaches this structure both by itself and after a learned potential has taken the relaxation's first steps. No distortion of lower symmetry was looked for, except any that an order of spins or orbitals brings, so the crystal may be unstable against one.", "Through its 1 O and 5 Cl, Nb shares a corner with 1 Nb (Nb–O–Nb 180°). That count leaves out Po.", "The strongest bonds, judged by their lengths, form layers, and the shortest contact between those is Po–Cl at 3.49 Å.", "The formation energy is relative to bcc Nb, simple cubic Po, O₂ molecules and Cl₂ molecules.", "No moments survive from a start with parallel spins.", "The band gap is indirect, from the zone-boundary point k = (0.5, 0.5, 0.5) to Γ. The least direct gap lies at a point near k = (0.01, 0.23, 0.22). Here k is in the reciprocal axes of the conventional cell.", "Spin–orbit coupling changes the gap by at most a third, and on average narrows the direct gaps by under a third of the least one, so the bands are taken not to be inverted by it.", "Spin–orbit coupling narrows the gap in r²SCAN+rVV10 little, if at all. In our tests on such compounds of Pb, Bi or Po, that gap was typically 20 to 30% narrower than HSE06's, which may itself be too wide."]}, "run_times": {"relaxation_and_ground_state": ["The learned potential PET-MAD, first guess at the structure, which DFT may not use (17 atoms): 9 s on 4 vCPUs (AMD EPYC).", "Our DFT code, r²SCAN+rVV10 single point, 5 runs (17 atoms): from 14 s (36 k-points) to 74 s (24 k-points, spin-polarised) on 16 vCPUs (Intel Xeon), summing to 3.1 min.", "Our DFT code, r²SCAN+rVV10 relaxation, 4 runs (17 atoms): from 43 s (24 k-points, 6 steps) to 3.7 min (48 k-points, 28 steps) on 16 vCPUs, summing to 8.4 min.", "Our DFT code, r²SCAN+rVV10 single point with band energies, 3 runs (17 atoms, 60 k-points): from 24 s (bands at 15 k-points) to 55 s (bands at 185 k-points) on 16 vCPUs (Intel Xeon), summing to 1.9 min.", "Our DFT code, r²SCAN+rVV10+SOC single point with band energies, 2 runs (17 atoms, 36 k-points): 2.6 min (bands at 13 k-points) and 36 min (with a search for the band edges over many further k-points) on 16 vCPUs (Intel Xeon).", "Together these used 14 vCPU-hours."]}}